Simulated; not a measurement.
{"formula": "MgCdO2", "space_group": "R3m", "property": "point defect", "of": {"defect": "Li on Mg's site"}, "method": {"name": "r²SCAN supercell at one k-point, searched from several starting structures in PBEsol, relaxed in VASP, given its energies by single points in our DFT code, corrected for its size, and set against HSE06's band edges", "program": "VASP 6.6.1 for the supercells' structures, with our DFT code for their energies, our DFT code for the band edges and the permittivity, and pydefect 0.10.1 for the correction", "known_error": "Twenty-four acceptors' levels were 0.26 eV from measured ones on average, and mostly too deep, and localised holes were up to 0.8 eV too deep; formation energies were 0.5 eV off for Schottky and Frenkel pairs, nearly all in halides, and a like calculation of neutral oxygen vacancies was 0.8 eV off. All those tests but the oxygen vacancies' had VASP's energies for the supercells, and not our DFT code's. The cells weren't relaxed again in our DFT code, which would usually change the energies only slightly. A capture's relaxation and emission peak are more sensitive to that."}, "notes": ["Charges from +1 to −1 were calculated, in a supercell of 64 atoms whose images lie 9.6 Å apart. There, at one mean-value k-point, away from Γ, VASP relaxed ten defect structures with PBEsol, and then, with r²SCAN, the best at each charge that the defect held. A relaxation stops, often at its first step in the second functional, once it is predicted to gain under 4 meV more in the first or 8 meV in the second, and that gain is counted. One that runs out of steps may have up to 50 meV left. The size correction (after Kumagai and Oba) uses a static permittivity of 7.1 to 8.0 by axis.", "Only the nearest neighbours are listed, so longer bonds may be left out.", "The remaining notes are on the crystal's structure and ground state.", "The gap of an oxide of Zn, Cd, In or tetravalent Sn in r²SCAN is often half the real one."], "caution": "Some of these results are doubtful; see the notes after them.", "values": {"host_band_gap_eV": 2.17, "stable_charges": null, "transition_levels": [{"charges": "0/-1", "above_valence_band_eV": null, "below_conduction_band_eV": null}], "formation_energy_with_fermi_level_at_valence_band_top_eV": {"+1": null, "0": 1.28, "-1": 2.08}, "formation_energy_with_fermi_level_in_mid_gap_eV": 0.99, "growth_for_these_energies": {"favours_the_defect": "most", "chemical_potentials_from_elements_at_0_K_eV": {"Li": -2.43, "Mg": -4.85}, "in_equilibrium_with": ["the phases into which the crystal would decompose, in its place", "O₂ gas at 1000 K and 1 bar", "solid CdO from the Materials Project", "solid MgO from the Materials Project", "solid Li₂CdO₂ from OQMD"]}, "unpaired_electrons": {"0": 1, "-1": 0}, "capture_of_a_carrier": {"charge_before": 0, "captures": "electron", "zero_phonon_line_eV": 1.37, "relaxation_energy_eV": 0.8, "mean_phonon_energy_meV": 49, "huang_rhys_factor": 16.4, "classical_barrier_to_nonradiative_capture_eV": 0.1, "emission_peak_if_radiative_eV": 0.57, "emission_width_at_300_K_eV": 0.54}}, "structure": {"cell": {"a": 3.37, "c": 17.02}, "sites": [["Mg", "3a", 0, 0, 0], ["Cd", "3a", 0, 0, 0.4965], ["O", "3a", 0, 0, 0.3676], ["O", "3a", 0, 0, 0.8858]], "relaxed_in": "r²SCAN", "starting_structure": "a calculated one from the Alexandria database"}, "ground_state": {"method": "r²SCAN", "program": "our DFT code", "energy_above_hull_meV_per_atom": 153, "magnetic_order": "none"}, "notes_on_the_results": {"notes": ["Aligned by the mean electrostatic potential, HSE06's valence-band top lies 0.71 eV below r²SCAN's, and its conduction-band bottom 0.26 eV above r²SCAN's, whose gap is 1.20 eV with the supercell's settings. Unless it is said below, a deep level stays put while those edges move, so its depth changes by that edge's shift.", "The formation energies and levels are from single points in our DFT code with r²SCAN, at the same k-point, on the structures that VASP relaxed: the perfect cell's and the defect's at charges of +1, 0 and −1, and also as the trapped hole distorts it. The elements' energies are our DFT code's too, as the chemical potentials are. The structures, the spins, the orbitals that decide which states count and the relaxation that follows a capture are VASP's. So are r²SCAN's own gap and band edges above.", "At the level (0/−1) the hole is localised on a single O (one with 1 Cd, 1 Li and 2 Mg neighbours). Its energy is taken from the orbital that it empties, in the distorted cell with that orbital filled, since r²SCAN would spread it out, and moves with the valence-band top from r²SCAN to HSE06. It isn't known whether the defect can turn positive, since no starting structure put a second hole into the first one's distortion.", "At a charge of −1, it has 4 O at 1.92 to 2.15 Å, where Mg had 4 O at 1.94 to 2.03 Å. At a charge of 0 the defect has the localised hole. 77% of its orbital is on one O. The O's 2 bonds to Mg, of 1.98 Å, lengthen by 0.05 Å, its bond to Li, of 2.13 Å, lengthens by 0.81 Å, and its bond to Cd, of 2.15 Å, lengthens by 0.05 Å. The O moves 0.41 Å relative to those neighbours.", "At a charge of +1 it or the atoms near it can rearrange, but the best such structure that was found didn't come out stable: it has 3 O at 1.86 to 1.92 Å, where Mg had 4 O at 1.94 to 2.03 Å (of which 1 O is now 2.56 Å away), and lies 0.6 Å off the site, and one O atom has moved 1.5 Å off its site, and two O have formed a bond of 1.53 Å.", "These energies put the crystal 153 meV per atom above its competing phases of other formulas, so it is taken as level with them, which narrows the chemical potentials' range or fixes them.", "At a charge of 0 the defect can capture an electron from the conduction-band bottom, which frees 1.37 eV. The atoms then move, by 3.0 amu^½ Å in mass-weighted distance, and give 0.80 eV to phonons, so the emission peaks at 0.57 eV. Of that relaxation, 0.23 eV is the correction for the cell's size, mostly for the ions' polarisation beyond it. The motion and its forces are only those within the cell. By the forces that set off that motion, the phonons' mean energy is 49 meV, and so the Huang–Rhys factor is 16. That makes the band 0.46 eV wide at half its height in the cold, and 0.54 eV at 300 K. The two states' parabolas cross 0.10 eV up, which is the classical barrier to capture without light. Any error in HSE06's gap passes into these energies. Stiff modes rule the phonons' mean energy, so the Huang–Rhys factor is a lower bound. In our tests in GaN, this method's emission peaks were 0.15 to 0.9 eV too low.", "Whether the perfect crystal traps a hole as deeply isn't known.", "O₂ is taken as no richer than at 1000 K and 1 bar, and all else is at 0 K. With the Fermi level less than 0.10 eV below the conduction-band bottom its energy is below zero, so it would form until it had pushed the Fermi level back. No growth is in equilibrium with so unstable a crystal. Its own atoms' chemical potentials are on average 0.15 eV higher than those that are used, and one element's may be many times that, which would shift the formation energies, but not the levels.", "With two or more holes, this defect may have a lower structure than the search found, since two O atoms can then bond, and not every pair was tried. So the values that this is likeliest to change aren't given, and the others are for the structures that were found.", "The remaining notes are on the crystal's structure and ground state.", "Another structure of this formula, one from OQMD in space group R-3m, lies 95 meV per atom below the crystal."]}, "run_times": {"this_property": ["Our DFT code, r²SCAN single point (4 atoms, 196 k-points): 5 s on 4 vCPUs (Intel Xeon).", "Our DFT code, HSE06 single point (4 atoms, 256 k-points): 11 s on 16 vCPUs (Intel Xeon).", "Our DFT code, r²SCAN single point with band energies (4 atoms, 432 k-points, bands at 4 k-points): 5 s on 4 vCPUs (Intel Xeon).", "Our DFT code, r²SCAN DFPT Γ-point phonons, permittivity and Born charges with their ground state (4 atoms, 500 k-points, further k-points of its own for the field's response): 18 s on 16 vCPUs (Intel Xeon).", "pydefect, finite-size charge corrections, 16 runs: 2 to 5 s each on 4 vCPUs, summing to 52 s.", "Our DFT code, r²SCAN single point, 5 runs (64 atoms, 1 k-point): from 39 s (charged cell) to 78 s (spin-polarised) on 4 vCPUs (Intel Xeon), summing to 4.0 min.", "Our DFT code, r²SCAN single point with band energies (4 atoms, 432 k-points, bands at 26 k-points): 10 s on 4 vCPUs (Intel Xeon).", "Its runs, timed or not, include those on the perfect crystal, and any on an element, but not those behind its hull of competing phases."]}}